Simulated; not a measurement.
{"formula": "AgIr(SO4)2", "space_group": "C2/m", "property": "point defect", "of": {"defect": "N on O's site", "site": ["O", "8j", 0.0209, 0.2643, 0.2932]}, "method": {"name": "r²SCAN supercell at one k-point, searched from several starting structures in PBEsol, corrected for its size, and set against HSE06's band edges", "program": "VASP 6.6.1, with our DFT code for the band edges and the permittivity, our DFT code for the search for higher spins, and pydefect 0.10.1 for the correction", "known_error": "Twenty-four acceptors' levels were 0.26 eV from measured ones on average, and mostly too deep; formation energies were 0.5 eV off for Schottky and Frenkel pairs, nearly all in halides, and a like calculation of neutral oxygen vacancies was 0.8 eV off."}, "notes": ["N₂ and O₂ are taken as no richer than at 1000 K and 1 bar, and all else is at 0 K.", "Only the nearest neighbours are listed, so longer bonds may be left out. In such a compound of Ir, HSE06's gap may be too wide as well as too narrow, and the levels' depths err with it. The edges' error also passes into the formation energies of charged states, and of those with a shallow or localised carrier.", "The remaining notes are on the crystal's structure and ground state.", "r²SCAN puts Cu's and Ag's filled d levels too high, so such a compound's gap is typically 0.8 to 1.5 eV too narrow, and can close."], "structure": {"cell": {"a": 7.971, "b": 5.164, "c": 7.334, "beta": 93.21}, "sites": [["Ag", "2a", 0, 0, 0], ["Ir", "2c", 0, 0, 0.5], ["S", "4i", 0.3666, 0, 0.7143], ["O", "4i", 0.2544, 0, 0.5464], ["O", "4i", 0.2884, 0, 0.8865], ["O", "8j", 0.0209, 0.2643, 0.2932]], "relaxed_in": "r²SCAN", "starting_structure": "a calculated one, made by putting other elements into a structure from the Materials Project or the Crystallography Open Database and relaxing it with the learned potential PET-OMat"}, "values": {"host_band_gap_eV": 3.62, "stable_charges": null, "transition_levels": [{"charges": "+1/0", "above_valence_band_eV": null, "below_conduction_band_eV": null}, {"charges": "0/-1", "above_valence_band_eV": 1.83, "below_conduction_band_eV": 1.8}], "formation_energy_with_fermi_level_at_valence_band_top_eV": {"+1": null, "0": 2.63, "-1": 4.46}, "formation_energy_with_fermi_level_in_mid_gap_eV": 2.63, "growth_for_these_energies": {"favours_the_defect": "most", "chemical_potentials_from_elements_at_0_K_eV": {"N": -1.03, "O": -1.35}, "in_equilibrium_with": ["N₂ gas at 1000 K and 1 bar", "solid IrO₂ from the Materials Project", "solid Ir₂S₃ from the Materials Project", "solid Ag₂S₂O₇ from the Materials Project"]}, "unpaired_electrons": {"+1": null, "0": 1, "-1": 0}, "capture_of_a_carrier": {"charge_before": -1, "captures": "hole", "zero_phonon_line_eV": 1.83, "relaxation_energy_eV": null, "mean_phonon_energy_meV": null, "huang_rhys_factor": null, "classical_barrier_to_nonradiative_capture_eV": null, "emission_peak_if_radiative_eV": null, "emission_width_at_300_K_eV": null}}, "ground_state": {"method": "r²SCAN", "program": "our DFT code", "energy_above_hull_meV_per_atom": 0, "magnetic_order": "none"}, "notes_on_the_results": {"notes": ["Charges from +1 to −1 were calculated, in a supercell of 96 atoms whose images lie 10.5 Å apart. There, at one mean-value k-point, away from Γ, VASP relaxed eleven defect structures with PBEsol, and then, with r²SCAN, the best at each charge that the defect held. A relaxation stops, often at its first step in the second functional, once it is predicted to gain under 4 meV more in the first or 8 meV in the second, and that gain is counted. One that runs out of steps may have up to 50 meV left. The size correction (after Kumagai and Oba) uses a static permittivity of 5.0 to 9.9 by axis. Of three sites it is on the one that is lowest at a charge of −1, by 0.56 and 0.88 eV in PBEsol. Its other charges were started only there, and on another site its levels may differ.", "Aligned by the mean electrostatic potential, HSE06's valence-band top lies 0.92 eV below r²SCAN's, and its conduction-band bottom 0.59 eV above r²SCAN's, whose gap is 2.11 eV with the supercell's settings. These values leave out spin–orbit coupling, which hardly changes the ground state's gap. Unless it is said below, a deep level stays put while those edges move, so its depth changes by that edge's shift.", "At a charge of −1, it has 1 S at 1.52 Å, 1 Ir at 2.02 Å and 1 Ag at 2.20 Å, where O had 1 S at 1.51 Å and 1 Ir at 2.05 Å, and lies 0.4 Å off the site. At a charge of 0, with one unpaired electron and 72% of the atoms' spin on one Ir and one N, it has 1 S at 1.59 Å, 1 Ir at 1.93 Å and 1 Ag at 2.23 Å, where O had 1 S at 1.51 Å and 1 Ir at 2.05 Å. At a charge of +1, it has 1 S at 1.61 Å, 1 Ir at 1.91 Å and 1 Ag at 2.23 Å, where O had 1 S at 1.51 Å and 1 Ir at 2.05 Å.", "Where a closed shell's last filled and first empty orbitals lay close in energy and were at least partly localised, our DFT code relaxed it in r²SCAN both without spin and as a triplet. For the charge of +1, where they lay 0.07 eV apart, the triplet puts a hole into the valence band, and so isn't counted as a state of the defect; its total energy is 0.05 eV lower than the closed shell's. With the true, wider gap the defect might hold such a triplet, so the spin at +1 is unsure in r²SCAN. No state with opposed spins and no net moment was sought.", "At a charge of −1 the defect can capture a hole from the valence-band top, which frees 1.83 eV. The energy that the atoms then give to phonons is uncertain, since before they move the captured carrier may lie partly in a band, so it isn't given, and nor is what follows from it. Any error in HSE06's gap passes into these energies. The hole is taken from its band's edge, though by this method it first traps itself in this crystal, by 0.31 eV, which would lower the zero-phonon line by as much.", "This method gives each carrier all of its band edge's move from r²SCAN to HSE06, or none of it, though a carrier may really take a part. Carriers that several atoms near the defect share are given none, which may leave the calculated state too low at a charge of +1 and 0. So the energy at a charge of +1 turns on that, and isn't settled. That leaves the list of stable charges and the level (+1/0) unsettled.", "With two or more holes, this defect may have a lower structure than the search found, since the atoms around it can then bond or move in more ways than were tried. So the values that this is likeliest to change aren't given, and the others are for the structures that were found."]}, "run_times": {"this_property": ["Our DFT code, r²SCAN single point (12 atoms, 64 k-points): 7 s on 4 vCPUs (Intel Xeon 6975P-C).", "Our DFT code, HSE06 single point with band energies (12 atoms, 64 k-points, bands at 3 k-points): 55 s on 16 vCPUs (Intel Xeon).", "Our DFT code, r²SCAN single point with band energies (12 atoms, 147 k-points, bands at 4 k-points): 7 s on 4 vCPUs (AMD EPYC 9R45).", "Our DFT code, r²SCAN DFPT Γ-point phonons, permittivity and Born charges with their ground state (12 atoms, 96 k-points, further k-points of its own for the field's response): 40 s on 16 vCPUs (AMD EPYC).", "pydefect, finite-size charge corrections, 18 runs: 2 to 4 s each on 4 vCPUs, summing to 44 s.", "Our DFT code, r²SCAN relaxation of a supercell's atoms, to compare its spins, 2 runs (96 atoms, 1 k-point): 3.8 min (4 steps) and 13 min (spin-polarised, 5 steps) on 4 vCPUs (Intel Xeon).", "Its runs, timed or not, include those on the perfect crystal, and any on an element, but not those behind its hull of competing phases."]}}